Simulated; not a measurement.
{"material": "amorphous SiO₂/largely crystalline HfO₂ with an oxide layer of 75% In and 25% Mg", "family": "dipole layers between amorphous silica and largely crystalline hafnia", "design": {"dopant": "Mg", "codopant": "In", "share": 75}, "added_cations_1e14_per_cm2": {"In": 5.44, "Mg": 1.81}, "method": "Learned potentials made this structure. NEP89 quenched the two films, and PET-MAD relaxed them, and then, with every mass set to 25 u, melted the middle of the stack at 5000 K, held it at 3200 K for 4.5 ps, cooled it to 1400 K in 9 ps and then to 100 K, and relaxed it. r²SCAN at 500 eV (PAW, Γ point, dipole correction) then relaxed it for up to 12 steps, towards 0.12 eV/Å. Atoms tagged 0 stayed where the potentials put them, and those tagged 2 moved as one body. The undoped stacks' and crystalline oxides' values were calculated beforehand in the DFT code, with the same PAW files. A threshold shift is the vacuum step of a blank, which is the same stack with a layer of HfO₂, less this stack's.", "check_against_measurements": "This method missed its check: for six elements, differences between mean shifts were 0.32 V off, where 0.25 was allowed and predicting no change gives 0.44. That supports a large change's direction, and not its size. The other quantities are unchecked. No measured shift was compared for In.", "limits": "There is no silicon channel, gate metal or fixed charge, and the layer was put at the interface by hand. The potentials have no explicit long-range electrostatics. PET-MAD's energies favour large dipoles more than r²SCAN's do, so it probably exaggerates differences between layers. The slab's free faces can set its gap. The melt's height is fixed by an assumed volume for each oxide, which the added thickness mostly repeats.", "note": "This is one small glass. Its step scatters from glass to glass by 0.6 to 1.2 V, depending on the layer, so only the mean of many is a prediction. A state's shares are as the DFT code divides it among the atoms, and another division would give other shares.", "zero_of_the_shifts": "The blank only adds HfO₂ to HfO₂, which should shift nothing, yet its vacuum step lies 0.26 ± 0.05 V from that of the stack with no layer, for an unknown cause. So the zero of these shifts is unsure by about that much, and those from the blank were mostly more negative than the measured ones.", "threshold_shift_of_all_cells_V": {"mean": -0.276, "standard_error": 0.065, "cells": 128, "mean_from_the_stack_with_no_layer": -0.012}, "r2SCAN": {"vacuum_step_hafnia_less_silica_eV": -2.521, "slab_gap_eV": 2.758, "highest_filled_state_shares": {"O": 0.95, "Si": 0.04, "Hf": 0.0, "In": 0.0, "Mg": 0.01}, "lowest_empty_state_shares": {"O": 0.56, "Si": 0.02, "Hf": 0.13, "In": 0.28, "Mg": 0.01}, "threshold_shift_V": 1.505, "largest_force_left_eV_per_angstrom": 0.092, "dopants": {"In": {"effective_coordination_number": 5.03, "oxygen_bond_angstrom": 2.147, "share_of_its_oxygens_on_Si": 0.26, "share_of_its_oxygens_on_Hf": 0.78}, "Mg": {"effective_coordination_number": 3.84, "oxygen_bond_angstrom": 1.97, "share_of_its_oxygens_on_Si": 0.62, "share_of_its_oxygens_on_Hf": 0.5}}, "Si_O_Si_bridges": 42, "oxygens_on_one_Si": 12, "O_O_bonds": 0}, "structure_from_the_learned_potentials": {"cell_angstrom": [10.5, 10.5, 29.0], "elements": "O Si O O O Si Si Si Si O O Si O O O O Si O O O O O O Si O Si O O O O O Si O O O O Si O O Si O O Si O Si Si O O O Si Si Si Si O Si Si O Si O O O Si Si O O O O O O O O O O Hf O O O Hf Hf Hf O O O Hf O O O O Hf Hf Hf Hf O Hf Hf O O O O O Hf Hf O O O Hf Hf Hf O O O O O O O Hf O O O O O O O Hf O O Hf Hf Hf O O Hf O O O O Hf O O O O O O Hf O O O In In In In O O O In O O O Mg O Mg O In", "tags": "1001110111111100000110001101011101111010101110000101000111010000011100012222111221212111111121221122212122212222111211122112121221112211221122121111111111111111111", "positions_angstrom": [[5.094, 6.585, 11.156], [4.524, 10.298, 6.089], [1.972, 4.996, 6.635], [3.205, 0.178, 10.045], [1.262, 1.012, 11.708], [2.736, 1.453, 10.996], [3.104, 3.962, 7.206], [0.196, 4.48, 14.114], [6.63, 6.683, 11.63], [1.094, 8.973, 9.929], [9.207, 4.35, 14.759], [10.296, 7.271, 12.625], [6.658, 0.372, 11.731], [7.455, 2.776, 10.466], [4.598, 0.019, 7.727], [3.506, 0.895, 5.426], [0.924, 6.164, 7.101], [7.426, 4.479, 6.482], [9.435, 8.549, 8.799], [0.382, 3.325, 12.926], [7.206, 8.184, 11.271], [1.912, 10.171, 7.031], [0.801, 6.593, 8.67], [9.848, 1.529, 6.434], [8.962, 7.722, 13.44], [8.429, 8.256, 14.854], [3.828, 8.836, 5.865], [3.246, 8.243, 11.822], [4.62, 3.964, 6.538], [0.36, 5.924, 13.314], [4.684, 3.809, 11.085], [0.138, 7.788, 9.607], [3.237, 8.404, 8.384], [3.875, 1.602, 12.144], [6.562, 6.595, 13.268], [4.072, 3.676, 13.744], [3.65, 6.723, 11.876], [7.57, 10.186, 7.683], [8.983, 1.631, 12.253], [2.565, 8.672, 6.909], [0.854, 8.467, 13.001], [9.697, 3.078, 6.84], [7.419, 1.838, 11.801], [7.036, 9.139, 14.664], [4.757, 2.966, 12.524], [2.15, 1.126, 6.309], [9.974, 0.565, 7.747], [9.91, 5.659, 6.717], [6.497, 2.114, 7.07], [3.323, 4.258, 10.276], [7.138, 0.727, 6.499], [6.9, 9.665, 10.66], [8.919, 4.444, 7.188], [8.658, 4.427, 8.807], [4.135, 9.626, 9.012], [7.347, 4.238, 9.758], [5.531, 9.384, 9.799], [0.056, 1.764, 12.715], [6.092, 4.233, 8.685], [2.766, 5.551, 11.128], [2.488, 2.455, 7.205], [8.942, 10.105, 8.565], [6.124, 3.7, 7.141], [1.508, 7.546, 6.427], [8.492, 1.073, 5.654], [7.362, 5.458, 10.847], [8.25, 10.365, 10.016], [10.072, 7.122, 11.032], [3.309, 4.565, 8.671], [6.03, 0.002, 5.553], [0.724, 1.404, 5.576], [2.414, 2.887, 10.332], [3.659, 2.579, 21.756], [5.409, 3.696, 22.037], [0.162, 5.106, 21.555], [5.402, 5.067, 23.506], [0.191, 8.755, 18.032], [7.298, 0.037, 19.486], [5.404, 7.925, 14.326], [7.162, 1.113, 23.147], [7.16, 10.356, 21.565], [8.726, 1.358, 16.356], [1.908, 10.316, 23.519], [2.094, 7.941, 17.768], [7.156, 7.83, 21.748], [8.844, 9.124, 19.891], [2.002, 9.114, 19.849], [5.495, 4.465, 16.044], [0.166, 0.309, 15.9], [3.529, 0.048, 19.501], [0.147, 4.982, 19.415], [3.501, 5.161, 19.289], [3.647, 5.107, 21.556], [8.919, 2.415, 18.045], [8.912, 3.694, 22.04], [8.906, 5.069, 23.507], [1.989, 3.876, 19.901], [5.35, 7.438, 16.157], [8.914, 10.317, 23.517], [5.409, 10.317, 23.52], [5.406, 8.947, 22.047], [5.439, 8.162, 17.997], [3.656, 10.355, 21.563], [6.827, 1.745, 18.563], [0.161, 2.58, 21.758], [3.652, 6.358, 23.141], [1.91, 3.697, 22.044], [1.936, 2.459, 18.055], [0.161, 10.357, 21.559], [0.155, 7.831, 21.751], [5.413, 2.26, 23.566], [1.902, 7.51, 23.57], [8.91, 3.8, 19.934], [5.411, 9.521, 19.824], [1.61, 6.249, 18.842], [3.66, 1.11, 23.147], [5.346, 4.204, 19.535], [3.396, 4.04, 17.566], [0.171, 3.592, 17.954], [1.912, 2.259, 23.574], [5.407, 7.507, 23.569], [2.524, 6.845, 16.139], [1.712, 9.428, 15.97], [7.154, 6.36, 23.136], [9.041, 1.098, 19.607], [7.152, 5.106, 21.551], [5.443, 2.932, 17.506], [8.907, 8.948, 22.043], [0.161, 1.108, 23.147], [0.233, 1.062, 17.809], [3.947, 7.029, 18.713], [0.178, 10.286, 19.433], [7.163, 2.58, 21.753], [8.902, 7.509, 23.568], [7.524, 3.937, 17.505], [6.794, 7.002, 18.733], [1.905, 8.948, 22.044], [3.655, 7.83, 21.757], [3.98, 1.719, 18.491], [4.013, 9.365, 14.425], [1.906, 5.068, 23.517], [8.91, 2.26, 23.574], [1.809, 1.139, 19.648], [0.155, 6.361, 23.14], [0.23, 0.936, 14.074], [1.397, 4.386, 15.17], [5.442, 1.328, 16.19], [7.336, 5.137, 19.35], [7.491, 5.005, 15.614], [3.405, 4.87, 15.297], [2.262, 8.038, 14.433], [9.24, 6.167, 18.808], [6.357, 2.621, 12.793], [3.683, 9.464, 17.732], [8.715, 7.927, 17.937], [3.756, 6.568, 13.595], [2.123, 1.586, 16.262], [7.136, 9.51, 17.685], [7.154, 0.251, 16.018], [9.376, 9.273, 15.657], [1.805, 9.432, 11.533], [8.19, 7.032, 15.944], [3.635, 0.273, 15.898]]}, "structure_after_r2SCAN": {"cell_angstrom": [10.5, 10.5, 29.0], "elements": "O Si O O O Si Si Si Si O O Si O O O O Si O O O O O O Si O Si O O O O O Si O O O O Si O O Si O O Si O Si Si O O O Si Si Si Si O Si Si O Si O O O Si Si O O O O O O O O O O Hf O O O Hf Hf Hf O O O Hf O O O O Hf Hf Hf Hf O Hf Hf O O O O O Hf Hf O O O Hf Hf Hf O O O O O O O Hf O O O O O O O Hf O O Hf Hf Hf O O Hf O O O O Hf O O O O O O Hf O O O In In In In O O O In O O O Mg O Mg O In", "tags": "1001110111111100000110001101011101111010101110000101000111010000011100012222111221212111111121221122212122212222111211122112121221112211221122121111111111111111111", "positions_angstrom": [[5.14, 6.558, 11.066], [4.524, 10.298, 6.089], [1.972, 4.996, 6.635], [3.21, 0.13, 10.022], [1.284, 0.964, 11.602], [2.759, 1.415, 10.942], [3.104, 3.962, 7.206], [0.301, 4.404, 13.951], [6.677, 6.599, 11.557], [1.088, 8.999, 9.87], [9.277, 4.285, 14.496], [10.389, 7.19, 12.529], [6.68, 0.313, 11.748], [7.448, 2.691, 10.387], [4.598, 0.019, 7.727], [3.506, 0.895, 5.426], [0.924, 6.164, 7.101], [7.426, 4.479, 6.482], [9.435, 8.549, 8.799], [0.473, 3.279, 12.74], [7.208, 8.132, 11.266], [1.912, 10.171, 7.031], [0.801, 6.593, 8.67], [9.848, 1.529, 6.434], [9.007, 7.513, 13.3], [8.516, 8.08, 14.704], [3.828, 8.836, 5.865], [3.19, 8.13, 11.754], [4.62, 3.964, 6.538], [0.557, 5.885, 13.227], [4.72, 3.744, 11.027], [0.152, 7.795, 9.567], [3.237, 8.404, 8.384], [3.91, 1.533, 12.079], [6.64, 6.402, 13.184], [4.094, 3.576, 13.665], [3.693, 6.636, 11.779], [7.57, 10.186, 7.683], [9.014, 1.603, 12.171], [2.565, 8.672, 6.909], [0.85, 8.454, 12.927], [9.697, 3.078, 6.84], [7.444, 1.78, 11.739], [7.145, 8.98, 14.502], [4.799, 2.889, 12.45], [2.15, 1.126, 6.309], [9.974, 0.565, 7.747], [9.91, 5.659, 6.717], [6.497, 2.114, 7.07], [3.347, 4.194, 10.242], [7.138, 0.727, 6.499], [6.903, 9.62, 10.654], [8.919, 4.444, 7.188], [8.658, 4.427, 8.807], [4.135, 9.626, 9.012], [7.355, 4.174, 9.726], [5.53, 9.364, 9.805], [0.097, 1.727, 12.581], [6.092, 4.233, 8.685], [2.79, 5.467, 11.097], [2.488, 2.455, 7.205], [8.942, 10.105, 8.565], [6.124, 3.7, 7.141], [1.508, 7.546, 6.427], [8.492, 1.073, 5.654], [7.408, 5.371, 10.824], [8.249, 10.34, 10.021], [10.128, 7.056, 10.956], [3.309, 4.565, 8.671], [6.03, 0.002, 5.553], [0.724, 1.404, 5.576], [2.437, 2.835, 10.274], [3.83, 2.348, 21.487], [5.58, 3.464, 21.768], [0.334, 4.874, 21.286], [5.574, 4.835, 23.237], [0.349, 8.544, 17.814], [7.453, -0.16, 19.228], [5.501, 7.777, 14.161], [7.333, 0.881, 22.877], [7.331, 10.124, 21.296], [8.861, 1.154, 16.128], [2.079, 10.085, 23.249], [2.249, 7.753, 17.559], [7.328, 7.598, 21.478], [8.999, 8.907, 19.632], [2.182, 8.903, 19.594], [5.606, 4.301, 15.873], [0.295, 0.117, 15.678], [3.701, -0.146, 19.241], [0.311, 4.778, 19.149], [3.659, 4.959, 19.054], [3.819, 4.875, 21.286], [9.068, 2.218, 17.799], [9.084, 3.463, 21.771], [9.077, 4.838, 23.238], [2.147, 3.655, 19.65], [5.447, 7.252, 15.968], [9.086, 10.085, 23.248], [5.581, 10.086, 23.251], [5.578, 8.716, 21.778], [5.597, 7.958, 17.795], [3.828, 10.124, 21.294], [6.983, 1.554, 18.336], [0.333, 2.348, 21.488], [3.824, 6.126, 22.872], [2.081, 3.465, 21.774], [2.083, 2.26, 17.81], [0.332, 10.126, 21.29], [0.327, 7.6, 21.481], [5.584, 2.028, 23.297], [2.073, 7.278, 23.301], [9.068, 3.582, 19.677], [5.572, 9.312, 19.586], [1.779, 6.04, 18.616], [3.832, 0.879, 22.877], [5.498, 3.988, 19.297], [3.523, 3.854, 17.335], [0.323, 3.385, 17.712], [2.083, 2.028, 23.305], [5.579, 7.276, 23.299], [2.627, 6.672, 15.93], [1.849, 9.255, 15.771], [7.326, 6.128, 22.867], [9.198, 0.877, 19.351], [7.323, 4.874, 21.282], [5.6, 2.747, 17.264], [9.079, 8.716, 21.774], [0.333, 0.877, 22.878], [0.383, 0.867, 17.57], [4.102, 6.828, 18.495], [0.336, 10.086, 19.174], [7.335, 2.349, 21.484], [9.074, 7.278, 23.298], [7.677, 3.732, 17.238], [6.946, 6.802, 18.535], [2.077, 8.716, 21.775], [3.826, 7.599, 21.487], [4.138, 1.537, 18.258], [4.134, 9.226, 14.196], [2.077, 4.836, 23.248], [9.082, 2.029, 23.304], [1.972, 0.915, 19.388], [0.327, 6.13, 22.871], [0.292, 0.87, 13.917], [1.451, 4.222, 15.043], [5.592, 1.167, 15.956], [7.493, 4.917, 19.075], [7.542, 4.858, 15.334], [3.454, 4.751, 15.192], [2.363, 7.897, 14.214], [9.403, 5.958, 18.563], [6.401, 2.584, 12.735], [3.857, 9.279, 17.484], [8.87, 7.72, 17.707], [3.869, 6.454, 13.466], [2.276, 1.413, 16.024], [7.268, 9.318, 17.45], [7.273, 0.086, 15.786], [9.519, 9.06, 15.484], [1.825, 9.412, 11.467], [8.267, 6.858, 15.781], [3.786, 0.117, 15.658]]}, "run_times": ["melt and quench of 2 cells with the learned potential PET-MAD, 64 runs (163 atoms): 2,043 to 5,865 s each on 4 vCPUs (AMD EPYC, Intel Xeon).", "r²SCAN relaxation, 128 runs (163 atoms): 87 to 713 s each on 16 vCPUs (AMD EPYC, Intel Xeon).", "HSE06 single point, 4 runs (163 atoms): 634 to 851 s each on 16 vCPUs (AMD EPYC, Intel Xeon)."]}